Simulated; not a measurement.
{"formula": "C4H4Li2O6", "space_group": "C222_1", "property": "lattice thermal conductivity", "of": {"temperature_K": 300}, "method": {"name": "the phonons' Boltzmann equation with three-phonon, four-phonon and isotope scattering, and wave-like tunnelling between branches, on forces from r²SCAN+rVV10", "program": "The DFT code, and phono3py 4.13, with our own scripts for the force constants, the four-phonon rates and the isotopes' scattering", "known_error": "In our test of r²SCAN near 300 K on 44 crystals that are bonded in three dimensions, it lay typically 13% above single crystals' measured values and 50% above polycrystals', and one in ten was off by a factor of 2. None of those was a metal or a magnet, or held hydrogen. Our first tests had four-phonon rates from the quartic constants alone. With this record's method, on r²SCAN's or r²SCAN+rVV10's forces from the DFT code, 68 crystals' conductivities near 300 K lay a median of 12% above their measured values, and missed them by a factor of 1.3 on average. Most of those have no molecular ion."}, "notes": ["The conductivity is a mean over directions, for the perfect lattice as it is at 0 K, whether or not that survives to this temperature.", "The force constants were fitted to the forces in 70 randomly displaced supercells, with Born charges found by perturbation theory with r²SCAN.", "The strongest bonds set the cubic forces' share, which says little of a loosely held atom.", "The carriers' medians are weighted by the heat that each mode carries, and that of the free path needn't be the product of the other two. These medians follow whichever modes still carry the heat, so more scattering can raise them.", "The carriers' speed along a direction is only its part that way, and the figures that name no direction are of the mean.", "Branches are counted from the lowest at each wavevector.", "The phonons' mesh has 210 wavevectors, and a listed mode's share of the heat is that of all its equivalent wavevectors together. The modes nearest Γ also stand for the longer waves that the mesh misses, so their shares, and those of the lowest frequencies, depend on the mesh.", "Tunnelling between branches is in the conductivity, and is left out of the shares of the heat and of the medians.", "Hydrogen's zero-point motion is large, and its effect on the force constants is left out. In our test, r²SCAN gave LiH 1.5 times its measured conductivity, and NaH 3 times a pressed pellet's.", "An element's sites are numbered in the order in which the structure lists them.", "Wavevectors q are in the reciprocal axes of the conventional cell.", "The remaining notes are on the crystal's structure and ground state.", "Another structure of this formula may hold other molecules, as an isomer does, and then isn't a form of the same compound.", "The gap in r²SCAN+rVV10 is typically 20 to 30% too narrow, by our tests."], "caution": "Some of these results are doubtful; see the notes after them.", "structure": {"cell": {"a": 5.544, "b": 9.076, "c": 11.794}, "sites": [["Li", "8c", 0.0937, 0.2062, 0.0679], ["H", "8c", 0.0799, 0.4174, 0.8399], ["H", "8c", 0.1355, 0.077, 0.6475], ["C", "8c", 0.027, 0.4709, 0.1852], ["C", "8c", 0.2056, 0.4296, 0.3763], ["O", "8c", 0.119, 0.0163, 0.1345], ["O", "8c", 0.2097, 0.3113, 0.4321], ["O", "8c", 0.21, 0.369, 0.1556]], "relaxed_in": "r²SCAN+rVV10", "starting_structure": "a measured one from the Crystallography Open Database"}, "values": {"conductivity_W_per_m_K": 3.5, "conductivity_by_axis_W_per_m_K": {"a": 4.7, "b": 3.7, "c": 2.1}, "isotopically_pure_conductivity_W_per_m_K": 3.5, "conductivity_in_100_nm_grains_W_per_m_K": 2.8, "conductivity_by_axis_within_one_100_nm_grain_W_per_m_K": {"a": 3.8, "b": 2.8, "c": 1.8}, "frequency_below_which_heat_is_carried_in_100_nm_grains_cm-1": {"50%": 71, "90%": 186}, "percent_of_heat_by_the_lowest_three_branches_in_100_nm_grains": 49, "lattice_thermal_diffusivity_mm2_per_s": 1.7, "isochoric_heat_capacity_MJ_per_m3_K": 2.06, "heat_carriers": {"median_free_path_nm": null, "median_speed_km_per_s": 2.4, "median_lifetime_ps": null, "percent_of_heat_capacity_that_carries_half_the_heat": null}, "heat_carriers_along_the_best_direction": {"median_speed_km_per_s": 2.0, "median_lifetime_ps": null, "percent_of_heat_capacity_that_carries_half_the_heat": null}, "heat_carriers_along_the_worst_direction": {"median_speed_km_per_s": 1.4, "median_lifetime_ps": null, "percent_of_heat_capacity_that_carries_half_the_heat": null}, "frequency_below_which_heat_is_carried_cm-1": {"50%": 61, "90%": 158}, "percent_of_heat_by_frequency_cm-1": {"0 to 25": 5, "25 to 50": 32, "50 to 75": 25, "75 to 100": 14, "100 to 125": 9, "125 to 150": 4, "150 to 175": 2, "175 to 200": 2, "200 to 225": 1, "225 to 250": 1, "over 250": 5}, "percent_of_heat_by_branch": {"1": 21, "2": 24, "3": 11, "4": 14, "5": 5, "6": 3, "7 to 96": 22}, "modes_that_carry_the_most_heat": [{"branch": 3, "at": "q = (0, 1/5, 0)", "equivalent_wavevectors": 2, "frequency_cm-1": 39, "speed_km_per_s": 5.2, "lifetime_ps": null, "percent_of_heat": null}, {"branch": 4, "at": "q = (1/7, 0, 0)", "equivalent_wavevectors": 2, "frequency_cm-1": 58, "speed_km_per_s": 6.3, "lifetime_ps": null, "percent_of_heat": null}, {"branch": 2, "at": "q = (0, 1/5, 0)", "equivalent_wavevectors": 2, "frequency_cm-1": 20, "speed_km_per_s": 2.5, "lifetime_ps": null, "percent_of_heat": null}, {"branch": 1, "at": "q = (1/7, 1/5, 0)", "equivalent_wavevectors": 4, "frequency_cm-1": 31, "speed_km_per_s": 2.6, "lifetime_ps": null, "percent_of_heat": null}, {"branch": 2, "at": "q = (1/7, 0, 0)", "equivalent_wavevectors": 2, "frequency_cm-1": 28, "speed_km_per_s": 3.0, "lifetime_ps": null, "percent_of_heat": null}, {"branch": 2, "at": "q = (1/7, 1/5, 1/3)", "equivalent_wavevectors": 8, "frequency_cm-1": 41, "speed_km_per_s": 2.6, "lifetime_ps": null, "percent_of_heat": null}, {"branch": 4, "at": "q = (1/7, 1/5, 0)", "equivalent_wavevectors": 4, "frequency_cm-1": 66, "speed_km_per_s": 5.0, "lifetime_ps": null, "percent_of_heat": null}, {"branch": 1, "at": "q = (1/7, 0, 0)", "equivalent_wavevectors": 2, "frequency_cm-1": 25, "speed_km_per_s": 2.8, "lifetime_ps": null, "percent_of_heat": null}], "heat_capacity_weighted_anharmonic_linewidth_percent_of_frequency": 2.1, "cubic_forces_at_classical_thermal_displacements_percent_of_harmonic": 13, "four_phonon_percent_of_heat_carrying_phonons_scattering": 11, "tunnelling_percent_of_conductivity": 8}, "ground_state": {"method": "r²SCAN+rVV10", "program": "dft", "energy_above_hull_meV_per_atom": 134, "magnetic_order": "none"}, "notes_on_the_results": {"notes": ["The isotopes' scattering is by Tamura's formula, with each atom's density of modes from our own sum over 10,416 wavevectors, in place of phono3py's widths.", "The four-phonon rates are our own sum of the golden rule. Beside the quartic constants, their amplitude has the cubic ones in second order, which cancel much of the quartic term where stiff bonds swing.", "Resonances, which the three-phonon rates already count, are subtracted from the four-phonon ones, and a rate that then falls below zero is set to zero.", "The conductivity along c may not be converged, since the mesh of phonons has no more wavevectors along c than the coarser one that checks it.", "In a piezoelectric crystal single modes' lifetimes are sensitive to the dynamical quadrupoles, which are left out. So the listed modes have no lifetimes or shares of the heat, and only the speed is given for the carriers.", "The conductivity would be 12% higher without four-phonon scattering, and 2% lower in the relaxation-time approximation.", "Our own correction for the longest sound waves, which phono3py's mesh samples poorly, gives 13% of the conductivity.", "The grains' walls are taken to scatter every phonon. The conductivity in grains includes 0.29 W/(m K) of tunnelling, which was calculated again with the walls' scattering added to the modes' widths. The values by axis within one grain include tunnelling.", "Tunnelling isn't calculated again for the mean values without four-phonon scattering and with one isotope of each element, but is held at 0.28 W/(m K).", "By the fitted force constants, the lowest optical mode at Γ is 38 cm⁻¹, moving the atoms mostly along b, with 68% of its kinetic energy on O (24% on O2 and 23% on O1) and 21% on C (14% on C2); and the lowest mode of the waves that double the cell, at q = (0, 0, 1/2), is 27 cm⁻¹, moving the atoms mostly along b, with 62% of its kinetic energy on O (22% on O1 and 21% on O2) and 27% on C (15% on C2 and 13% on C1). Under 40 cm⁻¹ the fit can be off by tens of cm⁻¹, and can hide a weak instability. A mode can be low because its atoms are heavy, so these shares needn't show which atom is held most loosely.", "In its harmonic spectrum, by frozen waves, a mode at Γ or on the zone's boundary is too soft, beside the calculation's noise, to be sure of its frequency or that it's real.", "The remaining notes are on the crystal's structure and ground state.", "Another structure of this formula, a measured one (COD 4508049) in space group P2_1/c, lies 10 meV per atom below the crystal."]}, "run_times": {"this_property": ["Drawing of randomly displaced supercells: 4 s on 4 vCPUs (AMD EPYC).", "r²SCAN+rVV10 single point, 74 runs: from 6 s (96 atoms, 4 k-points) to 18 s (160 atoms, 2×2×2 k-mesh) on 16 vCPUs (AMD EPYC), summing to 12 min.", "r²SCAN DFPT permittivity and Born charges with their ground state (32 atoms, 30 k-points, further k-points of its own for the field's response): 12 s on 16 vCPUs (AMD EPYC).", "phono3py and our own script, phonon Boltzmann transport with three-phonon scattering and randomly sampled four-phonon processes, after a fit of force constants to given forces (32 atoms, 210 three-phonon q-points): 39 min on 16 vCPUs (AMD EPYC).", "Together these used 14 vCPU-hours."]}}